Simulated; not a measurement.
{"formula": "Zr2TiGa2", "space_group": "Immm", "property": "orbital make-up of the electronic states", "method": {"name": "r²SCAN, with Löwdin's projections of the states", "program": "our DFT code", "known_error": "In our tests on 61 crystals, our DFT code and VASP agreed within 0.05 eV on a centre and 1 point on a share nine times in ten, but another choice of orbitals often changes a share by 10 to 60% of itself, and typically moves a centre by 0.1 eV, or by 0.3 for an early metal's d and 0.7 for a metal's p."}, "notes": ["Our DFT code projects the states on free atoms' orbitals, made orthogonal by Löwdin's method, and our own script averages over energy, so counts and shares are approximate.", "A shell's centre is the mean energy of the middle 80% of its filled states, over all its element's atoms, and its marks are the means around their 10% and 90% points. Its count includes its share of the bonds, so a formally empty shell has one too.", "Energies are from the Fermi level, and states are counted down to −17 eV. A shell may have gaps between its marks, so its centre is a mean and needn't be a level. Weight in a distant band can pull a mark far out, and the centre too.", "Densities of states are of both spins, and are converged to about 5%, except beside narrow peaks and in dips. Those at the Fermi level are averaged over about 0.1 eV, so beside a steep edge they take in its tail.", "The rest of the states lies in shells that aren't named, such as most elements' outer s, or in no orbital, as between the atoms. Most metals' empty p shells aren't projected on, so their neighbours' counts and shares take in part of that weight."], "caution": "The crystal's structure or ground state is in some doubt; see the notes after the results.", "values": {"filled_shells": {"Zr 4d": {"electrons_per_atom": 3.0, "centre_eV": -1.41, "lower_mark_eV": -4.6, "upper_mark_eV": -0.3}, "Ti 3d": {"electrons_per_atom": 2.8, "centre_eV": -1.29, "lower_mark_eV": -3.7, "upper_mark_eV": -0.4}, "Ga 4s": {"electrons_per_atom": 1.1, "centre_eV": -6.68, "lower_mark_eV": -8.4, "upper_mark_eV": -3.5}, "Ga 4p": {"electrons_per_atom": 2.5, "centre_eV": -2.26, "lower_mark_eV": -5.5, "upper_mark_eV": -0.8}}, "states_at_the_fermi_level_per_eV_per_atom": 0.62, "mean_states_per_eV_per_atom_in_ranges_from_the_fermi_level": {"−1.5 to 0 eV": 1.1, "−0.3 to 0 eV": 0.6, "0 to 0.3 eV": 0.63, "0 to 1.5 eV": 0.62}, "shares_at_the_fermi_level_percent": {"Zr 4d": 48, "Ti 3d": 32, "Ga 4p": 13, "Ga 4s": 1, "the rest": 7}, "states_at_the_fermi_level_per_eV_per_atom_of_its_element": {"Zr 4d": 0.74, "Ti 3d": 1.0, "Ga 4s": 0.014, "Ga 4p": 0.2}}, "structure": {"cell": {"a": 3.896, "b": 5.849, "c": 8.367}, "sites": [["Zr", "4i", 0, 0, 0.2892], ["Ti", "2b", 0, 0.5, 0.5], ["Ga", "4g", 0, 0.2887, 0]], "relaxed_in": "r²SCAN", "starting_structure": "a calculated one from the Alexandria database"}, "ground_state": {"method": "r²SCAN", "program": "our DFT code", "energy_above_hull_meV_per_atom": 68, "magnetic_order": "antiferromagnetic", "kind_of_order_is_decided_in_this_method": false}, "notes_on_the_results": {"notes": ["Within 1.5 eV of the Fermi level the density of states, per eV and atom and averaged over about 0.1 eV, is highest (1.79) at −1.30 eV. It stays above half of that from −1.53 to −0.43 eV, which reaches beyond those 1.5 eV. Within 1.5 eV of the Fermi level it is lowest (0.36) at +1.10 eV.", "The remaining notes are on the crystal's structure and ground state.", "Another structure of this formula, one from Alexandria in space group P4/mbm, lies 64 meV per atom below the crystal.", "The magnetic order is undecided, since the lowest states are too close to rank with confidence. Only some starts reach its moments, and DFT often gives such a metal moments that the real one lacks, so this one's may not be real."]}, "run_times": {"this_property": ["Our DFT code, r²SCAN single point with density of states (10 atoms, 270 k-points, 1,496-point k-mesh for the density of states, spin-polarised): 52 s on 16 vCPUs (AMD EPYC)."]}}